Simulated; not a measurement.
{"formula": "Rb3AuO", "space_group": "Pm-3m", "property": "lattice thermal conductivity", "of": {"temperature_K": 300}, "method": {"name": "harmonic phonons by finite displacements in r²SCAN+rVV10", "program": "Our DFT code for the forces and phonopy 4.13 for the interpolation, with our own scripts for the force constants and sums", "known_error": "In our tests of r²SCAN, 11 of 136 crystals with a measured structure had an imaginary mode, and in 7 crystals whose lowest mode was at 20i to 73i cm⁻¹, VASP's lay within 9 cm⁻¹ of it."}, "notes": ["The values leave out spin–orbit coupling.", "The remaining notes are on the crystal's structure and ground state.", "A real form can lie above another if it is made at high pressure or temperature. DFT can also misrank two forms, as r²SCAN puts rutile above anatase, and hcp Co above bcc.", "The ground state's two gaps alone don't show whether spin–orbit coupling has inverted the bands."], "caution": "Some of these results are doubtful; see the notes after them.", "values": {"conductivity_W_per_m_K": null}, "structure": {"cell": {"a": 5.45}, "sites": [["Rb", "3c", 0, 0.5, 0.5], ["Au", "1a", 0, 0, 0], ["O", "1b", 0.5, 0.5, 0.5]], "relaxed_in": "r²SCAN+rVV10", "starting_structure": "a measured one from the Crystallography Open Database"}, "ground_state": {"method": "r²SCAN+rVV10", "program": "our DFT code", "energy_above_hull_meV_per_atom": 35, "magnetic_order": "none"}, "notes_on_the_results": {"notes": ["No conductivity was calculated, since the Boltzmann equation needs every phonon to be real.", "With so small a gap the electrons are smeared by 0.15 eV, as a metal's are, which can put some of them across it.", "There are imaginary modes at 2 of the 5 wavevectors that were calculated. The lowest calculated mode is 20i cm⁻¹ at R. It has 100% of its kinetic energy on Rb. Rb moves furthest. So the crystal would probably distort at 0 K, unless zero-point motion prevents it. Heat can make such a structure stable, which harmonic phonons can't show.", "The remaining notes are on the crystal's structure and ground state.", "Another structure of this formula, one built by analogy with a form of Rb₃OCl, in space group Pnma, lies 27 meV per atom below the crystal.", "In r²SCAN+rVV10, a gap as narrow as this crystal's is often half the real one, or less."]}, "run_times": {"this_property": ["Our DFT code, r²SCAN+rVV10 single point, 2 runs (5 atoms): 13 s (1,024 k-points) and 22 s (3,456 k-points) on 4 vCPUs (AMD EPYC).", "Our DFT code, r²SCAN+rVV10 single point, 16 runs: from 24 s (5 atoms, 1,024 k-points) to 3.0 min (10 atoms, 1,728 k-points) on 16 vCPUs (AMD EPYC), summing to 22 min.", "phonopy, phonon spectrum and thermal properties from given force constants (5 atoms): 1 s on 4 vCPUs (Intel Xeon).", "phonopy, phonon density of states from given force constants (5 atoms): 1 s on 4 vCPUs (Intel Xeon).", "Together these used 6.0 vCPU-hours."]}}